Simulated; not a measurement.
{"series": "Substitutional Co at the Lomer edge dislocation in diamond-cubic elements", "what_changes": "the host", "about": "These values are gathered from the members' own records, and the series may have further members that aren't given here. A pair of members is compared in the methods that have both. The methods disagree on it if two put it in opposite orders, each by more than any stated margin, and it's otherwise too close to tell if one is within that margin. Signs are counted likewise. A percentage is null where the mean size is within the margin. Agreement between methods doesn't show that they're right.", "quantities": [{"quantity": "the binding energy at the best place found, with the Fermi level at mid-gap unless a note says otherwise, in eV (positive for attraction)", "methods_and_checks": ["Plane-wave PAW DFT, on periodic arrays of dislocations 1 to 4 nm apart. r²SCAN relaxed the structures, and the other methods are single points. This kind of calculation missed its small check against measurements. In Si, r²SCAN binds neutral O 44% and neutral B 90% more strongly than measured, and neutral Au 53% more weakly, though measurements average over sites. A weaker check of sites, mostly against images of nitride alloys, passed with 9 of 10: in eight cases in GaN, AlN and diamond (four from one experiment) r²SCAN puts the solute on the observed side of the core, as its size alone would, and in GaN it picks the dislocation that gathers more Al, but not the one that gathers more Mg. Binding energies in other hosts, and the charge levels, are unchecked."], "members": [{"member": "diamond", "note": "Its charge is −1 at the core and 0 in the perfect crystal. Its record lists doubts.", "r²SCAN": 5.01, "HSE06": 5.4, "dielectric-dependent r²SCAN hybrid": 5.48}, {"member": "Si", "note": "Its charge is 0 at the core and −1 in the perfect crystal. Its record lists other doubts.", "r²SCAN": 0.8}]}]}